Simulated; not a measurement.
{"formula": "Cs4InBr7", "space_group": "C2", "property": "orbital make-up of the electronic states", "method": {"name": "r²SCAN+rVV10, with Löwdin's projections of the states", "program": "our DFT code", "known_error": "In our tests on 61 crystals, our DFT code and VASP agreed within 0.05 eV on a centre and 1 point on a share nine times in ten, but another choice of orbitals often changes a share by 10 to 60% of itself, and typically moves a centre by 0.1 eV, or by 0.3 for an early metal's d and 0.7 for a metal's p."}, "notes": ["Our DFT code projects the states on free atoms' orbitals, made orthogonal by Löwdin's method, and our own script averages over energy, so counts and shares are approximate.", "A shell's centre is the mean energy of the middle 80% of its filled states, over all its element's atoms, and its marks are the means around their 10% and 90% points. Its count includes its share of the bonds, so a formally empty shell has one too.", "Energies are from the valence-band top, and states are counted down to −17 eV. A shell may have gaps between its marks, so its centre is a mean and needn't be a level. Weight in a distant band can pull a mark far out, and the centre too.", "The shares of the highest filled and the lowest empty state are means over any states that are degenerate with them. Those within 0.3 eV can differ, since a flatter band nearby can outweigh that state.", "The rest of the states lies in shells that aren't named, such as most elements' outer s, or in no orbital, as between the atoms. Most metals' empty p shells aren't projected on, so their neighbours' counts and shares take in part of that weight.", "The empty d shell of Cs isn't projected on, so the other atoms' shares take in part of that weight.", "These states are calculated without spin–orbit coupling, which would split Br 4p, Cs 5p and In 5p.", "The remaining notes are on the crystal's structure and ground state.", "The gap of a halide in r²SCAN+rVV10 is typically 25 to 35% too narrow, by our tests."], "structure": {"cell": {"a": 15.154, "b": 7.209, "c": 10.54, "beta": 119.48}, "sites": [["Cs", "4c", 0.1314, 0.0105, 0.821], ["Cs", "4c", 0.1498, 0.5, 0.5138], ["In", "2a", 0, 0.4889, 0], ["Br", "2a", 0, 0.8389, 0], ["Br", "4c", 0.0947, 0.5047, 0.828], ["Br", "4c", 0.1203, 0.9985, 0.4773], ["Br", "4c", 0.1456, 0.2925, 0.1831]], "relaxed_in": "r²SCAN+rVV10", "starting_structure": "a calculated one from the Alexandria database"}, "values": {"filled_shells": {"Cs 5p": {"electrons_per_atom": 6.0, "centre_eV": -7.02, "lower_mark_eV": -7.2, "upper_mark_eV": -6.9}, "In 5s": {"electrons_per_atom": 0.9, "centre_eV": -6.21, "lower_mark_eV": -14.5, "upper_mark_eV": -5.3}, "In 5p": {"electrons_per_atom": 1.5, "centre_eV": null, "lower_mark_eV": null, "upper_mark_eV": -2.8}, "Br 4p": {"electrons_per_atom": 5.6, "centre_eV": -1.42, "lower_mark_eV": -3.2, "upper_mark_eV": -0.3}}, "shares_within_0.3_eV_of_the_valence_band_top_percent": {"Br 4p": 96, "the rest": 3}, "shares_within_0.3_eV_of_the_conduction_band_bottom_percent": {"In 5s": 46, "Br 4p": 40, "the rest": 14}, "shares_of_the_highest_filled_state_percent": {"Br 4p": 95, "the rest": 4}, "shares_of_the_lowest_empty_state_percent": {"In 5s": 40, "Br 4p": 33, "the rest": 27}}, "ground_state": {"method": "r²SCAN+rVV10", "program": "our DFT code", "energy_above_hull_meV_per_atom": 84, "magnetic_order": "none"}, "notes_on_the_results": {"notes": ["Part of In 5p lies far down, among the s bands, which pull its lower mark down to −14.5 eV, and can pull its centre too, which comes out at −6.32 eV, so neither is given as a value.", "The highest energy at which Cs 5p holds most of the states is −6.79 eV, and the next band begins 1.45 eV above that."]}, "run_times": {"this_property": ["Our DFT code, r²SCAN+rVV10 single point with density of states (12 atoms, 5×5×5 k-mesh, 10×10×10 k-mesh for the density of states): 92 s on 16 vCPUs (AMD EPYC)."]}}